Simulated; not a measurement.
{"formula": "LiLa4RhO8", "space_group": "Cmmm", "property": "orbital make-up of the electronic states", "method": {"name": "r²SCAN, with Löwdin's projections of the states", "program": "our DFT code", "known_error": "In our tests on 61 crystals, our DFT code and VASP agreed within 0.05 eV on a centre and 1 point on a share nine times in ten, but another choice of orbitals often changes a share by 10 to 60% of itself, and typically moves a centre by 0.1 eV, or by 0.3 for an early metal's d and 0.7 for a metal's p."}, "notes": ["Our DFT code projects the states on free atoms' orbitals, made orthogonal by Löwdin's method, and our own script averages over energy, so counts and shares are approximate.", "A shell's centre is the mean energy of the middle 80% of its filled states, over all its element's atoms, and its marks are the means around their 10% and 90% points. Its count includes its share of the bonds, so a formally empty shell has one too.", "What a shell has below the lowest energy that is counted, as in the 2s bands of N, O and F, is left out, so its count can be short.", "Energies are from the valence-band top, and states are counted down to −12 eV. A shell may have gaps between its marks, so its centre is a mean and needn't be a level. Weight in a distant band can pull a mark far out, and the centre too.", "The shares of the highest filled and the lowest empty state are means over any states that are degenerate with them. Those within 0.3 eV can differ, since a flatter band nearby can outweigh that state.", "The rest of the states lies in shells that aren't named, such as most elements' outer s, or in no orbital, as between the atoms. Most metals' empty p shells aren't projected on, so their neighbours' counts and shares take in part of that weight.", "The d shell of La is wide enough to take in part of the neighbours' states, so its weight in the filled states can be too high.", "The f shell of La is empty in the free atom, so its count is mixed in from other states, and its weight in the filled states depends much on the projection.", "The remaining notes are on the crystal's structure and ground state.", "r²SCAN can choose the wrong magnetic order, or give one to a crystal that really has none."], "caution": "The crystal's structure or ground state is in some doubt; see the notes after the results.", "values": {"filled_shells": {"La 5d": {"electrons_per_atom": 1.2, "centre_eV": -2.78, "lower_mark_eV": -4.2, "upper_mark_eV": -1.6}, "La 4f": {"electrons_per_atom": 0.2, "centre_eV": -1.83, "lower_mark_eV": -3.1, "upper_mark_eV": -1.0}, "Rh 4d": {"electrons_per_atom": 7.2, "centre_eV": -3.02, "lower_mark_eV": -5.6, "upper_mark_eV": -0.5}, "O 2p": {"electrons_per_atom": 4.8, "centre_eV": -2.44, "lower_mark_eV": -4.5, "upper_mark_eV": -1.1}}, "shares_within_0.3_eV_of_the_valence_band_top_percent": {"Rh 4d": 50, "O 2p": 43, "La 5d": 3, "La 4f": 2, "the rest": 2}, "shares_within_0.3_eV_of_the_conduction_band_bottom_percent": {"Rh 4d": 61, "O 2p": 32, "La 5d": 4, "La 4f": 1, "the rest": 2}, "shares_of_the_highest_filled_state_percent": {"Rh 4d": 49, "O 2p": 45, "La 5d": 2, "La 4f": 2, "the rest": 2}, "shares_of_the_lowest_empty_state_percent": {"Rh 4d": 61, "O 2p": 32, "La 5d": 4, "La 4f": 2, "the rest": 2}}, "structure": {"cell": {"a": 5.746, "b": 12.536, "c": 5.697}, "sites": [["Li", "2a", 0, 0, 0], ["La", "4i", 0, 0.3517, 0], ["La", "4j", 0, 0.1503, 0.5], ["Rh", "2c", 0.5, 0, 0.5], ["O", "8m", 0.25, 0.25, 0.2477], ["O", "8o", 0.2548, 0, 0.2592]], "relaxed_in": "r²SCAN", "starting_structure": "a calculated one, made by putting other elements into a structure from the Materials Project or the Crystallography Open Database and relaxing it with the learned potential PET-OMat"}, "ground_state": {"method": "r²SCAN", "program": "our DFT code", "energy_above_hull_meV_per_atom": 17, "magnetic_order": "antiferromagnetic"}, "notes_on_the_results": {"notes": ["The remaining notes are on the crystal's structure and ground state.", "The crystal lies 17 meV per atom above another structure of this formula, one built by analogy with a form of LiLa₄NiO₈, in space group Cmmm too but with its atoms arranged differently.", "Without a U, the gap in r²SCAN of a compound with moments on an open d shell can be several times too narrow.", "The ground state leaves out spin–orbit coupling, which is strong on Rh, and can change or remove the moments, and with them the order and any gap."]}, "run_times": {"this_property": ["Our DFT code, r²SCAN single point with density of states (28 atoms, 80 k-points, 576-point k-mesh for the density of states, spin-polarised): 2.3 min on 16 vCPUs (Intel Xeon)."]}}